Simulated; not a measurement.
{"formula": "Ba4TiNb3O12", "space_group": "Im-3m", "property": "optical response and colour of a metal", "method": {"name": "r²SCAN+U (U = 1.4 eV on Ti)", "program": "dft", "known_error": "In our tests on 21 metals, its reflectance near 633 nm missed the measured one by 4 percentage points in the median, but by 19 to 28 in copper, TiN and AuAl₂, and in an earlier test by 38 in VN."}, "notes": ["The spectrum is that of independent particles, without local fields or spin–orbit coupling. The free electrons' damping isn't calculated, but taken as 0.1 eV. The transitions between bands are smeared by 0.1 eV, and their lifetimes, which would smooth peaks and dips, are left out.", "A reflectance is a flat surface's at normal incidence, and the colour is that of its mirror reflection in daylight. They and ε are means over polarisations. The film is free-standing and has that mean ε, and the sunlight is AM1.5G. The sphere is far smaller than the wavelength, and a value for a range is a mean over photon energy. The dip is the lowest clear local minimum from 390 to 750 nm, and its place is only rough.", "Correlation, which makes the electrons of a narrow d band heavier, is left out, so the real plasma energies are probably lower.", "The lowest plasmon is taken as the first energy at which ε₁ rises through zero with an ε₂ under 2, or under 5 if that zero is sharp. The strongest peak of energy loss can lie far higher."], "caution": "The crystal's structure or ground state is in some doubt; see the notes after the results.", "values": {"unscreened_plasma_energy_of_free_electrons_eV": 4.01, "lowest_plasmon_eV": 1.88, "interband_onset_eV": null, "width_of_clear_window_above_plasmon_eV": 2.49, "reflectance_percent": {"450 nm": 10, "550 nm": 2, "633 nm": 4, "650 nm": 13}, "permittivity_at_633_nm": {"ε1": 0.46, "ε2": 0.26}, "dip_in_reflectance": {"wavelength_nm": 600, "reflectance_percent": 0}, "interband_ε2": {"0.5 eV": 1.1, "0.75 eV": 0.92, "1 eV": 0.62, "1.25 eV": 0.27, "1.5 eV": 0.16, "2 eV": 0.04, "3 eV": 0.52, "5 eV": 4.3}, "colour_CIELAB": {"L*": 19, "a*": 19, "b*": -27, "C*": 33}, "sunlight_absorbed_by_an_opaque_piece_percent": 50, "daylight_through_a_10_nm_film_percent": 98, "absorption_of_a_small_sphere_in_water_um2_per_um3": {"400 to 700 nm": 2.9, "700 to 1350 nm": 43}, "mean_interband_ε2_from_800_to_2500_nm": 0.57}, "structure": {"cell": {"a": 8.153}, "sites": [["Ba", "8c", 0.25, 0.25, 0.25], ["Ti", "2a", 0, 0, 0], ["Nb", "6b", 0, 0.5, 0.5], ["O", "12d", 0.25, 0, 0.5], ["O", "12e", 0.2494, 0, 0]], "relaxed_in": "r²SCAN+U (U = 1.4 eV on Ti)", "starting_structure": "a calculated one from the Alexandria database"}, "ground_state": {"method": "r²SCAN+U", "program": "dft", "energy_above_hull_meV_per_atom": 2, "magnetic_order": "none"}, "notes_on_the_results": {"notes": ["With the transitions between bands, the lowest plasmon lies at 1.88 eV, where the mean ε₁ rises through zero and ε₂, with the free electrons' part, is 0.30.", "Up to 8 eV, the mean ε₂ of the transitions between bands has local peaks of 0.82 at 2.9 eV and 7.4 at 5.7 eV. It is already over 1 at 0.3 eV, the lowest energy that is looked at, so no onset is given. But it falls under 1 higher up. Counting only energies below 5 eV, it stays there longest from 0.53 eV, and that stretch ends at 4.37 eV. It stays under 1 from the plasmon up to 4.37 eV, which is a clear window of 2.49 eV.", "Between 0.5 and 5 eV, a small sphere of it in water absorbs with its most prominent peak at 1.45 eV, where its cross-section for each volume is 217 μm² per μm³ and ε is −3.4 + 0.70i. The sphere's plasmon needs ε₁ near −3.5 and a small ε₂.", "The remaining notes are on the crystal's structure and ground state.", "The ground state's Fermi level lies about 0.9 eV above a gap of about 2.7 eV, with 3 electrons between them for every 20 atoms.", "The crystal comes out as a metal with its U, which suits insulators: a U favours moments, and an order of charges or orbitals that would open a gap can be missed."]}, "run_times": {"this_property": ["r²SCAN+U single point with independent-particle optics (20 atoms, 7×7×7 k-mesh, 208 bands, k·p interpolation between the k-points): 94 s on 4 vCPUs (AMD EPYC)."]}}